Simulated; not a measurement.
{"formula": "CaSc4In5", "space_group": "P4/mmm", "property": "orbital make-up of the electronic states", "method": {"name": "r²SCAN, with Löwdin's projections of the states", "program": "our DFT code", "known_error": "In our tests on 61 crystals, our DFT code and VASP agreed within 0.05 eV on a centre and 1 point on a share nine times in ten, but another choice of orbitals often changes a share by 10 to 60% of itself, and typically moves a centre by 0.1 eV, or by 0.3 for an early metal's d and 0.7 for a metal's p."}, "notes": ["Our DFT code projects the states on free atoms' orbitals, made orthogonal by Löwdin's method, and our own script averages over energy, so counts and shares are approximate.", "A shell's centre is the mean energy of the middle 80% of its filled states, over all its element's atoms, and its marks are the means around their 10% and 90% points. Its count includes its share of the bonds, so a formally empty shell has one too.", "Energies are from the Fermi level, and states are counted down to −17 eV. A shell may have gaps between its marks, so its centre is a mean and needn't be a level. Weight in a distant band can pull a mark far out, and the centre too.", "Densities of states are of both spins, and are converged to about 5%, except beside narrow peaks and in dips. Those at the Fermi level are averaged over about 0.1 eV, so beside a steep edge they take in its tail.", "The rest of the states lies in shells that aren't named, such as most elements' outer s, or in no orbital, as between the atoms. Most metals' empty p shells aren't projected on, so their neighbours' counts and shares take in part of that weight.", "The empty d shell of Ca is projected on for the shares, and not for the counts.", "The d shells of Ca and Sc are wide enough to take in part of the neighbours' states, so their weight in the filled states and at the Fermi level can be too high.", "These states are calculated without spin–orbit coupling, which would split In 5p."], "caution": "The crystal's structure or ground state is in some doubt; see the notes after the results.", "structure": {"cell": {"a": 3.592, "c": 18.159}, "sites": [["Ca", "1a", 0, 0, 0], ["Sc", "2g", 0, 0, 0.2121], ["Sc", "2g", 0, 0, 0.4044], ["In", "1d", 0.5, 0.5, 0.5], ["In", "2h", 0.5, 0.5, 0.1163], ["In", "2h", 0.5, 0.5, 0.3088]], "relaxed_in": "r²SCAN", "starting_structure": "a calculated one from the Alexandria database"}, "values": {"filled_shells": {"Sc 3d": {"electrons_per_atom": 1.9, "centre_eV": -1.69, "lower_mark_eV": -5.2, "upper_mark_eV": -0.2}, "In 5s": {"electrons_per_atom": 1.3, "centre_eV": -5.95, "lower_mark_eV": -7.8, "upper_mark_eV": -2.8}, "In 5p": {"electrons_per_atom": 2.5, "centre_eV": -2.52, "lower_mark_eV": -6.0, "upper_mark_eV": -0.8}}, "states_at_the_fermi_level_per_eV_per_atom": 0.58, "mean_states_per_eV_per_atom_in_ranges_from_the_fermi_level": {"−1.5 to 0 eV": 0.51, "−0.3 to 0 eV": 0.55, "0 to 0.3 eV": 0.66, "0 to 1.5 eV": 1.11}, "shares_at_the_fermi_level_percent": {"Sc 3d": 69, "In 5p": 16, "Ca 3d": 6, "In 5s": 3, "the rest": 6}, "states_at_the_fermi_level_per_eV_per_atom_of_its_element": {"Ca 3d": 0.37, "Sc 3d": 1.0, "In 5s": 0.031, "In 5p": 0.18}}, "ground_state": {"method": "r²SCAN", "program": "our DFT code", "energy_above_hull_meV_per_atom": 45, "magnetic_order": "ferromagnetic", "kind_of_order_is_decided_in_this_method": false}, "notes_on_the_results": {"notes": ["Within 1.5 eV of the Fermi level the density of states, per eV and atom and averaged over about 0.1 eV, is highest (1.43) at the upper end of that range. Within 1.5 eV of the Fermi level it is lowest (0.46) at −1.15 eV.", "The remaining notes are on the crystal's structure and ground state.", "The magnetic order is undecided, since the lowest states are too close to rank with confidence. DFT often gives a metal weak moments that the real one lacks, so this one's may not be real."]}, "run_times": {"this_property": ["Our DFT code, r²SCAN single point with density of states, 2 runs (10 atoms, 300 k-points, 1,296-point k-mesh for the density of states, spin-polarised): 45 to 52 s each on 16 vCPUs (AMD EPYC).", "Of these, the runs added for the analysis of the shells (methods run: r²SCAN) used 14 vCPU-minutes.", "Of these, the runs added for the analysis of the Fermi level (methods run: r²SCAN) used 12 vCPU-minutes.", "A calculation may also rest on runs that weren't added for it."]}}